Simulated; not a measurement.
{"formula": "EuYAgTe3", "space_group": "Cmcm", "property": "magnetic ground state among collinear orders", "method": {"name": "r²SCAN+rVV10", "program": "dft", "known_error": "On compounds whose moments are Eu's in our tests, it told rightly whether a magnet has a net moment or is an antiferromagnet in 40 of 65, gave a net moment to 25 of the 51 antiferromagnets, and gave moments to all 6 that have no magnetic order. Its competing phases and elements may have used any of our builds. Put on one zero, their energies agreed within 0.13 meV per atom in nine of ten, but about one magnetic run in fifty ended in another state."}, "notes": ["The moments are spins alone, and a site's is that within a sphere whose radius is about 0.4 of its atom's shortest bond.", "The values with spin–orbit coupling rest on a further run, with no atom moved and the spins started along c. All the others leave it out.", "r²SCAN can make the volume of a compound of divalent Eu 5% too small.", "r²SCAN puts europium's filled 4f states too high, so the real gap may be much wider than r²SCAN's.", "The ground state's two gaps alone don't show whether spin–orbit coupling has inverted the bands.", "With spin–orbit coupling a gap in r²SCAN+rVV10 is usually too narrow, unless the bands are inverted, so it needn't be nearer the real one than the gap without."], "caution": "Some of these results are doubtful; see the notes after them.", "values": {"magnetic_order": "ferromagnetic", "kind_of_order_is_decided_in_this_method": false, "net_moment_μB_per_formula_unit": 7.0, "magnetisation_T": 0.46, "site_moments_μB": {"Eu": 6.92}, "with_spin_orbit": {"sizes_of_spin_moments_μB": {"Eu": 6.89}, "net_spin_moment_μB_per_formula_unit": 6.98}, "without_it_on_the_same_k_points": {"sizes_of_spin_moments_μB": {"Eu": 6.92}, "net_spin_moment_μB_per_formula_unit": 7.0}, "list_of_orders": [{"order": "parallel spins", "energy_meV_per_magnetic_atom": 0}, {"order": "spins opposed in none of the Eu–Eu pairs at 4.37 Å, half at 6.06 Å and none at 7.58 Å", "energy_meV_per_magnetic_atom": 0.6}, {"order": "spins opposed in none of the Eu–Eu pairs at 4.37 Å, none at 6.06 Å and all at 7.58 Å", "energy_meV_per_magnetic_atom": 0.8}, {"order": "spins opposed in none of the Eu–Eu pairs at 4.37 Å, all at 6.06 Å and none at 7.58 Å", "energy_meV_per_magnetic_atom": 1.2}, {"order": "spins opposed in all of the Eu–Eu pairs at 4.37 Å, half at 6.06 Å and half at 7.58 Å", "energy_meV_per_magnetic_atom": 3.6}]}, "structure": {"cell": {"a": 4.372, "b": 14.506, "c": 11.293}, "sites": [["Ag", "4c", 0, 0.4728, 0.25], ["Eu", "4c", 0, 0.7616, 0.25], ["Y", "4a", 0, 0, 0], ["Te", "4c", 0, 0.0927, 0.25], ["Te", "8f", 0, 0.355, 0.057]], "relaxed_in": "r²SCAN+rVV10", "starting_structure": "a calculated one from the Alexandria database"}, "ground_state": {"method": "r²SCAN+rVV10", "program": "dft", "energy_above_hull_meV_per_atom": 12}, "notes_on_the_results": {"notes": ["By their coarse meshes of k-points, the list's energies can be several meV off.", "The crystal lies 12 meV per atom above another structure of this formula, one from OQMD in space group P2_1/m.", "The magnetic order is undecided, since the lowest states are too close to rank with confidence. One of them has opposed spins and no net moment, and the values are for another.", "This is the lowest state found from seven collinear starts. The list's distances and energies, per Eu, are from rougher runs with fewer k-points, on the structure relaxed from parallel spins. With the full k-points, and relaxed only where that promised a gain, the best other state lies 0.6 meV per Eu higher. The gap depends on the order: in r²SCAN+rVV10 and on the same k-points, another state, with opposed spins and no net moment, has a gap that is 0.06 eV wider. The list leaves out further states, from +1.2 up."]}}